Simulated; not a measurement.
{"formula": "Sc2Zr8O19", "space_group": "P-4m2", "property": "spin–orbit splittings at the band edges", "method": {"name": "r²SCAN with spin–orbit coupling", "program": "dft", "known_error": "In our tests on 11 semiconductors with no atom heavier than tellurium, r²SCAN's split-off energies were typically 5% under the measured ones (in Carrier and Wei, arXiv:cond-mat/0403409), while its gaps are usually too narrow, and its spin splittings have had only one test against measurement (Sakano et al., arXiv:1205.3005)."}, "notes": ["The bands, and so the gap, were made self-consistent with spin–orbit coupling, with no atom moved.", "Coordinates of k are in the reciprocal axes of the conventional cell.", "The remaining notes are on the crystal's structure and ground state.", "The gap in r²SCAN is typically 20 to 30% too narrow, by our tests."], "values": {"r²SCAN_gap_without_the_coupling_eV": 3.05, "r²SCAN_gap_with_the_coupling_eV": 3.05, "valence_top_at": "near k = (0.11, 0, 0)", "conduction_bottom_at": "M", "valence_spin_splitting_meV": 0, "conduction_spin_splitting_meV": 0, "conduction_spin_splitting_coefficient_α_eV_Å": "under 0.05"}, "structure": {"cell": {"a": 3.597, "c": 25.477}, "sites": [["Sc", "2g", 0, 0.5, 0.4479], ["Zr", "2g", 0, 0.5, 0.05], ["Zr", "2g", 0, 0.5, 0.2519], ["Zr", "2g", 0, 0.5, 0.6458], ["Zr", "2g", 0, 0.5, 0.8495], ["O", "1a", 0, 0, 0], ["O", "1b", 0.5, 0.5, 0], ["O", "1c", 0.5, 0.5, 0.5], ["O", "2e", 0, 0, 0.1048], ["O", "2e", 0, 0, 0.2091], ["O", "2e", 0, 0, 0.313], ["O", "2e", 0, 0, 0.4172], ["O", "2f", 0.5, 0.5, 0.0962], ["O", "2f", 0.5, 0.5, 0.1939], ["O", "2f", 0.5, 0.5, 0.2934], ["O", "2f", 0.5, 0.5, 0.3942]], "relaxed_in": "r²SCAN", "starting_structure": "a calculated one from the Alexandria database"}, "ground_state": {"method": "r²SCAN", "program": "dft", "energy_above_hull_meV_per_atom": 77, "magnetic_order": "none"}, "notes_on_the_results": {"notes": ["Without the coupling, neither edge is a threefold level that lies clear of the other bands, so no split-off energy is given.", "Spins at the valence edge: the band's two branches lie within 1 meV of each other. The edge lies 0.194 Å⁻¹ from Γ, where time reversal makes them meet, and 11 meV higher than the band there. That is more than the splitting, so the edge has been moved by something else, and no linear coefficient describes it.", "Spins at the conduction edge: the band's two branches lie within 1 meV of each other. Near M they have no splitting that is linear in k, or one with a coefficient under 0.05 eV Å. The fit gives about 0.006, which is too small to be resolved here."]}, "run_times": {"this_property": ["r²SCAN+SOC single point with band energies (29 atoms, 49 k-points, with a search for the band edges over many further k-points): 2.7 min on 16 vCPUs (AMD EPYC)."]}}